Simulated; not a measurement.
{"formula": "C11H17Cl3O4", "space_group": "P2_1", "property": "refractive index and optical absorption", "method": {"name": "r²SCAN+rVV10 by independent particles, moved to HSE06's gap, without excitons, local fields, phonons or spin–orbit coupling", "program": "dft", "known_error": "In our tests on three crystals of molecules or rare-gas atoms the refractive index was 6 to 9% too high, partly because their relaxed cells are denser than the measured ones."}, "notes": ["The onsets rest on HSE06's gap, which is too narrow in such crystals, and leave out excitons, which lower a real edge and so take back much of that error, or reverse it. In our two tests, that gap lay 0.3 and 0.4 eV above the measured edge of absorption.", "Coordinates of k are in the reciprocal axes of the conventional cell.", "The remaining notes are on the crystal's structure and ground state.", "In a crystal of molecules, the gap in r²SCAN+rVV10 was typically 35 to 45% narrower than by G₀W₀ in our tests."], "values": {"refractive_index_at_long_wavelengths": 1.61, "electronic_permittivity": 2.6, "refractive_index_at_589_nm": 1.63, "refractive_index_at_589_nm_by_polarisation": {"at 33° from a": 1.57, "at 29° from c": 1.65, "along b": 1.66}, "birefringence_at_long_wavelengths": 0.087, "birefringence_at_589_nm": 0.091, "abbe_number": 64, "onset_of_direct_absorption_at_1_per_μm_eV": 5.81, "onset_above_band_gap_eV": 0.08, "onset_of_direct_absorption_at_10_per_μm_eV": 7.38, "direct_absorption_at_589_nm_per_μm": 0, "efficiency_of_an_ideal_solar_cell_0.5_μm_thick_by_direct_absorption_percent": 0.0}, "structure": {"cell": {"a": 10.04, "b": 6.044, "c": 11.103, "beta": 93.81}, "sites": [["C", "2a", 0.014, 0.0193, 0.2847], ["C", "2a", 0.1187, 0.7149, 0.1589], ["C", "2a", 0.1387, 0.8355, 0.0429], ["C", "2a", 0.1322, 0.8686, 0.27], ["C", "2a", 0.1596, 0.7044, 0.374], ["C", "2a", 0.212, 0.5142, 0.1899], ["C", "2a", 0.263, 0.52, 0.9775], ["C", "2a", 0.2597, 0.5468, 0.3233], ["C", "2a", 0.2889, 0.1849, 0.6187], ["C", "2a", 0.3247, 0.5, 0.1049], ["C", "2a", 0.4059, 0.2878, 0.1203], ["H", "2a", 0.0072, 0.6181, 0.7964], ["H", "2a", -0.0019, 0.6181, 0.5419], ["H", "2a", 0.0153, 0.656, 0.1479], ["H", "2a", 0.0745, 0.4204, 0.7006], ["H", "2a", 0.0412, 0.4351, 0.381], ["H", "2a", 0.1538, 0.3617, 0.178], ["H", "2a", 0.1848, 0.3957, 0.9598], ["H", "2a", 0.2216, 0.9721, 0.2656], ["H", "2a", 0.1931, 0.1912, 0.5671], ["H", "2a", 0.1988, 0.7865, 0.4565], ["H", "2a", 0.2698, 0.392, 0.3736], ["H", "2a", 0.3362, 0.504, 0.9098], ["H", "2a", 0.3443, 0.1445, 0.0937], ["H", "2a", 0.3574, 0.6276, 0.3297], ["H", "2a", 0.3917, 0.6426, 0.1219], ["H", "2a", 0.4438, 0.2662, 0.2141], ["H", "2a", 0.4916, 0.2915, 0.0646], ["O", "2a", 0.0421, 0.1675, 0.3836], ["O", "2a", 0.0381, 0.5952, 0.4007], ["O", "2a", 0.0959, 0.0209, 0.0226], ["O", "2a", 0.2059, 0.7379, 0.9569], ["Cl", "2a", 0.2682, 0.0357, 0.7525], ["Cl", "2a", 0.3402, 0.4621, 0.6505], ["Cl", "2a", 0.4049, 0.0532, 0.5287]], "relaxed_in": "r²SCAN+rVV10", "starting_structure": "a measured one from the Crystallography Open Database"}, "ground_state": {"method": "r²SCAN+rVV10", "program": "dft", "energy_above_hull_meV_per_atom": 195, "magnetic_order": "none"}, "notes_on_the_results": {"notes": ["Every transition is moved up by 1.40 eV, which makes the least direct gap 5.81 eV, as in HSE06. The band gap in HSE06 is 5.73 eV, and without phonons nothing is absorbed between the two.", "The transition across r²SCAN+rVV10's least direct gap, at a point near k = (0, 0.23, 0.5), is forbidden or nearly so: its Kane energy 2|p|²/m is under 0.01 eV. The first transition at that point whose mean Kane energy is 1 eV or more lies 1.96 eV higher.", "Some polarisation reaches 1 per μm at 5.81 eV, and at 6.84 eV all of them do, a spread of 1.03 eV. The first polarisation lies at 30° from c and the last along b, 90° apart. In between, the strongest absorption falls back to 0.75 per μm, at 6.72 eV.", "Up to 13 eV, the mean ε₂, smoothed by 0.1 eV, has peaks of 1.3 at 7.8 eV, 2.0 at 9.8 eV and 4.1 at 11.8 eV.", "The remaining notes are on the crystal's structure and ground state.", "Its volume ends 6% smaller than in the measured structure from which it began. The calculation leaves out thermal and zero-point expansion."]}, "run_times": {"this_property": ["HSE06 single point with band energies (70 atoms, 12 k-points, bands at 9 k-points): 2.3 min on 32 vCPUs (Intel Xeon).", "r²SCAN+rVV10 single point with independent-particle optics (70 atoms, 24 k-points, 12-point k-mesh for the optics, 271 bands, k·p interpolation between the k-points): 2.3 min on 16 vCPUs (Intel Xeon).", "r²SCAN+rVV10 single point with independent-particle optics (70 atoms, 24 k-points, 1 k-point for the optics, 104 empty bands): 79 s on 16 vCPUs (Intel Xeon).", "Together these used 2.2 vCPU-hours."]}}